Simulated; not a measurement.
{"formula": "K3OCl", "space_group": "Pnma", "property": "dielectric response", "method": {"name": "r²SCAN perturbation theory for the field, and r²SCAN+rVV10 finite displacements for the vibrations, at 0 K", "program": "dft", "known_error": "In our tests against measurements, in r²SCAN, electronic permittivities of main-group and closed-shell compounds were typically 4% too high (65 crystals), and static ones under 20 were 4% off (85, mostly measured at room temperature)."}, "notes": ["In our tests on crystals that have gaps under 1.5 eV and no Pb or Bi, the electronic permittivity was up to 40% off.", "The indices and the reflectance, at normal incidence, hold well below the gap and above the vibrations, and the polarisability is by Clausius and Mossotti's relation. A single permittivity is a mean over directions, and the single index and the reflectance follow from the mean electronic permittivity. The principal indices are listed lowest first, and the birefringence is their spread.", "Tensors have x along a and y in the plane of a and b, and a Born tensor is that of the atom at its site's listed position, with a row for each direction of the field. An element's sites are numbered in the structure's order.", "The listed frequencies are harmonic, at Γ and transverse, with each degenerate set given once. Stability away from Γ wasn't calculated.", "The remaining notes are on the crystal's structure and ground state.", "The gap in r²SCAN+rVV10 is typically 20 to 30% too narrow, by our tests."], "caution": "Some of these results are doubtful; see the notes after them.", "structure": {"cell": {"a": 7.265, "b": 10.146, "c": 7.09}, "sites": [["K", "4c", 0.022, 0.25, 0.0721], ["K", "8d", 0.2082, 0.0383, 0.7069], ["O", "4a", 0, 0, 0], ["Cl", "4c", 0.4532, 0.25, 0.9876]], "relaxed_in": "r²SCAN+rVV10", "starting_structure": "a calculated one from the Materials Project"}, "values": {"static_permittivity": 8.65, "electronic_permittivity": 2.58, "ionic_permittivity": 6.07, "refractive_index": 1.61, "principal_refractive_indices": [1.605, 1.605, 1.607], "birefringence": 0.003, "reflectance_below_the_gap": 0.054, "electronic_polarisability_Å3_per_formula_unit": 10.8, "static_permittivity_tensor": [[8.36, 0, 0], [0, 9.6, 0], [0, 0, 7.98]], "electronic_permittivity_tensor": [[2.58, 0, 0], [0, 2.58, 0], [0, 0, 2.57]], "born_charges_e": [{"site": "K1", "mean": 1.09, "tensor": [[1.03, 0, -0.03], [0, 1.21, 0], [-0.02, 0, 1.04]]}, {"site": "K2", "mean": 1.09, "tensor": [[1.13, 0.01, -0.08], [0, 1.04, 0.05], [-0.08, 0.06, 1.11]]}, {"site": "O", "mean": -2.13, "tensor": [[-2.14, -0.05, 0.07], [-0.04, -2.14, -0.06], [-0.06, 0.09, -2.11]]}, {"site": "Cl", "mean": -1.15, "tensor": [[-1.15, 0, 0.02], [0, -1.15, 0], [0.02, 0, -1.14]]}], "infrared_active_frequencies_cm-1": [51, 58, 63, 66, 81, 95, 97, 104, 119, 119, 130, 133, 135, 139, 148, 152, 249, 250, 251, 263, 300, 301, 305, 313, 340], "permittivity_that_each_adds": [0.9, 0.02, 0.31, 0.41, 0.34, 0.02, 0.18, 0.5, 0.31, 0.27, 0.01, 0.0, 0.11, 0.4, 0.3, 0.33, 0.12, 0.56, 0.5, 0.37, 0.04, 0.04, 0.01, 0.0, 0.0], "other_optical_frequencies_cm-1": [41, 42, 51, 57, 62, 63, 70, 72, 74, 76, 104, 106, 107, 107, 108, 112, 125, 129, 133, 134, 137, 138, 144, 147, 147, 153, 201, 206, 217, 251, 262, 302], "highest_polar_longitudinal_frequency_cm-1": 350}, "ground_state": {"method": "r²SCAN+rVV10", "program": "dft", "energy_above_hull_meV_per_atom": 23, "magnetic_order": "none"}, "notes_on_the_results": {"notes": ["The least direct gap is only 1.48 eV in r²SCAN+rVV10, whose gaps are usually too narrow, so the electronic permittivity and the figures that grow with it may be too large. In our tests r²SCAN's ε∞ was 7% above measurement in GaAs, but 29% in Cu₂O, whose band edge has d states.", "Of the 6.07 that the ions add to the mean permittivity, 0.90 comes from the vibration at 51 cm⁻¹ (kinetic energy 86% K), 0.56 from that at 250 cm⁻¹ (69% O and 30% K) and 0.50 from that at 251 cm⁻¹ (70% O and 30% K). The polar vibrations' mean frequency, weighted by what each adds and taken over inverse squares, is 89 cm⁻¹.", "The lowest optical vibration's kinetic energy is 86% K, and the highest one's 95% O.", "The structure's symmetry forbids piezoelectricity.", "The remaining notes are on the crystal's structure and ground state.", "Only estimates put some other structures of this formula higher, so one may still be lower. They rest on stored DFT results in the DFT code's r²SCAN, shifted by a fit to the scale of the DFT code's r²SCAN+rVV10. Only the shift depends on structures that a learned potential relaxed."]}, "run_times": {"this_property": ["r²SCAN+rVV10 finite-difference Γ-point phonons with their ground state (20 atoms, 54 k-points): 2.7 min on 16 vCPUs (AMD EPYC).", "r²SCAN DFPT permittivity and Born charges with their ground state (20 atoms, 54 k-points, further k-points of its own for the field's response): 38 s on 16 vCPUs (AMD EPYC).", "Together these used 53 vCPU-minutes."]}}